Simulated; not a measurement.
{"formula": "Ca2ZrPt4Ga3", "space_group": "P-4m2", "property": "plasma frequency and Fermi velocity", "method": {"name": "r²SCAN", "program": "The DFT code and BoltzTraP2 26.3.1", "known_error": "In our tests on 28 metals, its plasma frequencies missed the measured ones by 13% in the median and were mostly too high, most of all in the magnets Fe and FeSn, at 1.7 and 2.6 times the measured."}, "notes": ["BoltzTraP2 interpolated the bands from 105 irreducible k-points. The sums over the Fermi surface are at 300 K, without spin–orbit coupling. The plasma frequency is Drude's, unscreened. All electrons are taken to have one mean free path λ, which isn't calculated. Correlations that make electrons heavier are left out."], "structure": {"cell": {"a": 4.153, "c": 11.232}, "sites": [["Ca", "2g", 0, 0.5, 0.2644], ["Zr", "1a", 0, 0, 0], ["Pt", "1c", 0.5, 0.5, 0.5], ["Pt", "1d", 0, 0, 0.5], ["Pt", "2g", 0, 0.5, 0.8495], ["Ga", "1b", 0.5, 0.5, 0], ["Ga", "2g", 0, 0.5, 0.6287]], "relaxed_in": "r²SCAN", "starting_structure": "a calculated one from the Alexandria database"}, "values": {"plasma_frequency_eV": 2.8, "rms_fermi_velocity_1e5_m_per_s": 3.43, "resistivity_times_mean_free_path_1e-16_ohm_m2": 22.9, "lowest_plasma_frequency_eV": 1.82, "highest_plasma_frequency_eV": 3.18, "resistivity_times_mean_free_path_along_best_axis_1e-16_ohm_m2": 17.5, "resistivity_times_mean_free_path_along_worst_axis_1e-16_ohm_m2": 59.5}, "ground_state": {"method": "r²SCAN", "program": "dft", "energy_above_hull_meV_per_atom": 57, "magnetic_order": "none"}, "notes_on_the_results": {"notes": ["The plasma frequency is 3.18 eV in the ab plane and 1.82 along c, with a root mean square of 2.80. On their own k-mesh, these sums have 0.49 states per eV and atom at the Fermi level.", "The resistivity times λ is 17.5 × 10⁻¹⁶ Ω m² in the ab plane and 59.5 along c, with a harmonic mean of 22.9."]}, "run_times": {"this_property": ["r²SCAN single point with band energies (10 atoms, 256 k-points, bands at 50 k-points): 30 s on 4 vCPUs (AMD EPYC).", "r²SCAN single point with band energies, 2 runs (10 atoms, 256 k-points): 15 s (bands at 105 k-points) and 28 s (bands at 320 k-points) on 16 vCPUs (AMD EPYC).", "BoltzTraP2, band interpolation and Boltzmann transport, 2 runs (10 atoms, 8 bands): 4 s (50 irreducible k-points) and 4 s (105 irreducible k-points) on 4 vCPUs (AMD EPYC).", "Together these used 14 vCPU-minutes."]}}